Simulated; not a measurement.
{"formula": "Tl2Cd2(SO4)3", "space_group": "P2_13", "property": "relaxed structure and ground state", "method": {"name": "r²SCANh", "program": "dft", "in_general": "The crystal is relaxed with density functional theory in a plane-wave PAW code, using r²SCANh, a hybrid of r²SCAN with a tenth of exact exchange, with spin. DFT starts from a learned potential's guess (PET-MAD or PET-OMat) where that lies near the starting structure, and from the starting structure too where the guess goes far. A few collinear magnetic orders are tried wherever a moment survives, and the relaxation keeps the starting symmetry unless such an order lowers it. All this is at 0 K, for perfectly ordered crystals, without zero-point energy, spin–orbit coupling, a Hubbard U or long-range dispersion forces. Here r²SCAN relaxes each crystal first and searches its magnetic orders. r²SCANh then relaxes it again on a coarser k-mesh, and its energy is corrected to the usual mesh by the change that r²SCAN shows between the two. That leaves an error of about 2 meV per atom in an insulator, and up to 20 in a metal. Where both functionals give a crystal no moments and a gap of over 0.15 eV, and r²SCAN shows that the coarser mesh displaces its structure, that is corrected in the same way.", "caveats": ["Spin–orbit coupling, which is left out, may narrow this gap. In our tests on 202 insulators with thallium, pooled over methods from PBE and r²SCAN to hybrids and G₀W₀, it took 0.15 eV off the gap in the median, and up to 1.0."]}, "structure": {"cell": {"a": 10.399}, "sites": [["Tl", "4a", 0.0536, 0.0536, 0.0536], ["Tl", "4a", 0.8191, 0.8191, 0.8191], ["Cd", "4a", 0.3314, 0.3314, 0.3314], ["Cd", "4a", 0.5876, 0.5876, 0.5876], ["S", "12b", 0.0135, 0.2248, 0.3758], ["O", "12b", 0.0032, 0.5918, 0.1722], ["O", "12b", 0.0094, 0.0671, 0.7458], ["O", "12b", 0.0282, 0.8154, 0.2242], ["O", "12b", 0.0888, 0.8513, 0.747]], "relaxed_in": "r²SCANh", "starting_structure": "a measured one from the Crystallography Open Database", "before_relaxation": {"space_group": "P2_13", "cell": {"a": 10.421}, "sites": [["Tl", "4a", 0.0518, 0.0518, 0.0518], ["Tl", "4a", 0.8175, 0.8175, 0.8175], ["Cd", "4a", 0.3322, 0.3322, 0.3322], ["Cd", "4a", 0.5896, 0.5896, 0.5896], ["S", "12b", 0.0141, 0.2222, 0.3758], ["O", "12b", 0.0001, 0.5958, 0.1732], ["O", "12b", 0.0121, 0.061, 0.741], ["O", "12b", 0.038, 0.8161, 0.218], ["O", "12b", 0.0981, 0.8553, 0.747]]}}, "values": {"volume_Å3_per_atom": 14.8, "density_g_per_cm3": 5.44, "formation_energy_eV_per_atom": -1.502, "band_gap_eV": 5.85, "least_direct_gap_eV": 5.93, "magnetic_order": "none"}, "measured": ["Measured at 295 K: a = 10.421 Å (Guelylah et al., Acta Crystallographica C, 1996; COD 2005699). The relaxed volume is 0.6% smaller. In the measured cell, the relaxed fractional coordinates put every atom within 0.13 Å of its measured place."], "notes_on_the_results": {"notes": ["Relaxed Tl₂Cd₂(SO₄)₃: space group P2_13, 76 atoms in the primitive cell, 14.80 Å³ per atom, 5.44 g/cm³", "Neighbours: Tl1 has 9 O (3 at 2.94, 3 at 3.06 and 3 at 3.24 Å) [3 more O at 3.67 Å]. Tl2 has 15 O at 2.92 to 3.41 Å. Cd1 and Cd2 have 6 O at 2.25 to 2.29 Å [CdO₆ octahedron, angles 81 to 98°]. S has 4 O (2 at 1.47 and 2 at 1.48 Å). O1 has 1 S at 1.48 Å, 1 Cd at 2.27 Å (S–O–Cd 126°) and 2 Tl at 2.94 and 3.41 Å. O2 has 1 S at 1.48 Å, 1 Cd at 2.28 Å (S–O–Cd 150°) and 3 Tl (2 at 3.24 and 1 at 3.34 Å). O3 has 1 S at 1.47 Å, 1 Cd at 2.29 Å (S–O–Cd 166°) and 2 Tl at 3.06 and 3.36 Å. O4 has 1 S at 1.47 Å, 1 Cd at 2.25 Å (S–O–Cd 141°) and 1 Tl at 2.92 Å. The shortest Tl–S distance is 3.54 Å and Tl–Cd 3.96 Å.", "Formation energy: −1.502 eV per atom, from hcp Tl (space group P6_3/mmc), hcp Cd (space group P6_3/mmc), orthorhombic S₈ (space group Fddd) and O₂ molecules.", "Magnetism: no moments.", "r²SCAN had relaxed the crystal to 14.84 Å³ per atom.", "Band gap (r²SCANh): 5.85 eV, indirect, from a point near k = (0.11, 0.11, 0.11) to a point near k = (0.44, 0.44, 0.44). The least direct gap is 5.93 eV, at a point near k = (0.44, 0.44, 0.44). Spin–orbit coupling, which is left out, may narrow this gap. In our tests on 202 insulators with thallium, pooled over methods from PBE and r²SCAN to hybrids and G₀W₀, it took 0.15 eV off the gap in the median, and up to 1.0. On this structure r²SCAN's gap is 5.01 eV, and its least direct gap is 5.11 eV. Here k is in the reciprocal axes of the conventional cell."]}, "run_times": {"this_calculation": ["The learned potential PET-MAD, first guess at the structure, which DFT may not use (76 atoms): 19 s on 4 vCPUs (AMD EPYC).", "r²SCAN single point (76 atoms, 3×3×3 k-mesh, spin-polarised): 8 s on one H100 GPU.", "r²SCAN single point (76 atoms, 32 k-points): 34 s on 16 vCPUs (Intel Xeon).", "r²SCAN single point (76 atoms, 4 k-points): 36 s on 4 vCPUs (Intel Xeon).", "r²SCAN relaxation (76 atoms, 3×3×3 k-mesh, 9 steps): 27 min on 4 vCPUs (Intel Xeon Platinum 8488C).", "r²SCAN relaxation (76 atoms, 32 k-points, 2 steps): 6 s on one H100 GPU.", "r²SCANh relaxation (76 atoms, 4 k-points, 7 steps): 16 min on 32 vCPUs (AMD EPYC).", "r²SCAN single point with band energies, 2 runs (76 atoms, 3×3×3 k-mesh): 2.3 min (bands at 16 k-points) and 2.5 min (bands at 19 k-points) on 16 vCPUs.", "r²SCANh single point with band energies (76 atoms, 4 k-points, bands at 3 k-points): 3.5 min on 32 vCPUs (AMD EPYC).", "Together these used 14 vCPU-hours and 14 s of an H100."]}}